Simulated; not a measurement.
{"formula": "Li2NiP2O7", "space_group": "P2_1", "property": "altermagnetism and spin splitting", "method": {"name": "r²SCAN+U (U = 2.4 eV on Ni)", "program": "dft", "known_error": "Its classing of a given order agreed with a second analysis for all 137 antiferromagnets in our tests, and r²SCAN overstated the largest splitting by 40% in the one metal that we set against photoemission (Yang et al., arXiv:2405.12575)."}, "notes": ["These values belong to the calculated collinear order, which may well not be the real one, and another order would have others.", "The remaining notes are on the crystal's structure and ground state.", "In our tests on oxides of divalent Mn or Ni, the gap in r²SCAN with a U was mostly too narrow, by up to 1.8 eV.", "r²SCAN+U can choose the wrong magnetic order, or give one to a crystal that really has none."], "caution": "Some of these results are doubtful; see the notes after them.", "values": {"is_altermagnet": true, "largest_spin_moment_within_a_sphere_μB": 1.73, "wave_type": "d", "mean_splitting_in_the_top_1_eV_of_filled_states_eV": 0.022, "mean_splitting_in_the_bottom_1_eV_of_empty_states_eV": 0.004, "largest_splitting_in_those_filled_states_eV": 0.136, "is_clearly_below_other_sorts_of_order": false, "best_other_order_less_best_altermagnet_meV_per_magnetic_atom": 0.3}, "structure": {"cell": {"a": 4.927, "b": 8.147, "c": 7.068, "beta": 109.23}, "sites": [["Li", "2a", 0.1483, 0, 0.4116], ["Li", "2a", 0.3343, 0.3276, 0.8508], ["Ni", "2a", 0.2968, 0.6867, 0.7797], ["P", "2a", 0.1061, 0.9987, 0.9811], ["P", "2a", 0.2891, 0.3902, 0.4141], ["O", "2a", 0.0776, 0.4946, 0.8824], ["O", "2a", 0.1058, 0.5172, 0.2462], ["O", "2a", 0.1187, 0.2331, 0.4016], ["O", "2a", 0.2699, 0.8394, 0.9953], ["O", "2a", 0.2994, 0.1481, 0.0154], ["O", "2a", 0.3213, 0.4794, 0.6099], ["O", "2a", 0.4203, 0.8645, 0.6128]], "relaxed_in": "r²SCAN+U (U = 2.4 eV on Ni)", "starting_structure": "a calculated one from the Materials Project"}, "ground_state": {"method": "r²SCAN+U", "program": "dft", "energy_above_hull_meV_per_atom": 9, "magnetic_order": "antiferromagnetic"}, "notes_on_the_results": {"notes": ["In the calculated order, spins are parallel out to 4.93 Å, and opposed in all of the Ni–Ni pairs at 5.12 Å and in all at 5.76 Å. The real crystal's pattern can be another.", "It is an altermagnet, of d-wave type. No translation or inversion takes one spin's atoms to the other's, but a twofold screw rotation does. So the two spins' bands are split, with a sign that changes across two surfaces through Γ. Of the orders that were searched, the best that isn't an altermagnet lies within 0.5 meV per Ni of it, which is too close to rank. That compares the best order of each sort on the structure and k-points of the search's rougher runs, and so leaves out what each gains by relaxing. An order that alternates from cell to cell is no altermagnet. For each of the 7 distinct ways to double the cell, the one that is most like this order was also run, with no atom moved from this order's own relaxed structure. The lowest of those, which alternates across the (001) planes, lies 1.2 meV per Ni higher. The energy that is given for the best other order counts the lowest of the doubled cells too.", "The splittings leave out spin–orbit coupling, and are between each band and the same band of the other spin at its k-point. A mean splitting is over a mesh of 251 k-points that is skewed to keep off the planes where symmetry allows no splitting. The largest splitting found in the top 1 eV of the filled states is 0.14 eV, between −0.53 and −0.40 eV from the valence top, at a point near k = (0.41, 0.25, 0.19). Bands are paired in order of energy, which understates a splitting where they cross. Here k is in the reciprocal axes of the conventional cell.", "The remaining notes are on the crystal's structure and ground state.", "Only estimates put some other structures of this formula higher, so one may still be lower. They rest partly on stored DFT results in the DFT code's r²SCAN+U+rVV10, shifted by a fit to the scale of the DFT code's r²SCAN+U, and partly on structures that a learned potential relaxed, and DFT didn't."]}, "run_times": {"this_property": ["r²SCAN+U single point with band energies (24 atoms, 144 k-points, bands at 125 k-points, spin-polarised): 1.8 min on 16 vCPUs (Intel Xeon).", "r²SCAN+U single point, 8 runs (spin-polarised): from 38 s to 72 s (both of those: 48 atoms, 48 k-points) on 16 vCPUs (Intel Xeon), summing to 6.8 min.", "Together these used 2.3 vCPU-hours."]}}